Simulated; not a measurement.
{"formula": "Li2CO3", "space_group": "C2/c", "property": "Seebeck coefficient against doping and temperature", "of": {"carriers": "holes"}, "method": {"name": "Boltzmann equation at a constant relaxation time, on r²SCAN's bands with spin–orbit coupling", "program": "The DFT code and BoltzTraP2 26.3.1", "known_error": "In our only tests with gaps over 1 eV in r²SCAN, on three oxides and TiCoSb, whose gaps reach 2.2 eV, it fell short of all 14 measured coefficients, typically by a third."}, "notes": ["BoltzTraP2 interpolated the bands from 355 k-points that symmetry leaves distinct, and misses further points near the edges by about 1 meV.", "Each mass is that of one parabolic band with as many holes and the same conductivity or Seebeck coefficient.", "The values without an axis are for grains of all orientations side by side. In so low a symmetry the axes are the conductivity's principal ones, which are found anew at each doping and temperature.", "While one sign of carrier conducts, the coefficient depends on how the relaxation time changes with energy, and not on its length. The second set of values has scattering in proportion to the density of states, which in doped crystals missed measurements by more, nearly always falling short, and sometimes had the wrong sign.", "Doping only moves the Fermi level in the static crystal's bands, which is crude at 10²¹ per cm³. Phonon drag and polarons are left out, and whether the crystal can be so doped or so heated isn't calculated.", "The remaining notes are on the crystal's structure and ground state.", "The gap in r²SCAN is typically 20 to 30% too narrow, by our tests."], "caution": "Some of these results are doubtful; see the notes after them.", "structure": {"cell": {"a": 8.313, "b": 4.971, "c": 6.127, "beta": 114.12}, "sites": [["Li", "8f", 0.1971, 0.0523, 0.3368], ["C", "4e", 0, 0.5659, 0.25], ["O", "4e", 0, 0.8219, 0.25], ["O", "8f", 0.1467, 0.4352, 0.3135]], "relaxed_in": "r²SCAN", "starting_structure": "a measured one from the Crystallography Open Database"}, "values": {"net_doping_per_cm3": [1e+18, 1e+19, 1e+20, 1e+21], "seebeck_coefficient_microvolt_per_K": {"300 K": [822, 624, 426, 228], "600 K": [863, 664, 466, 266], "900 K": [880, 681, 483, 283]}, "seebeck_coefficient_with_scattering_by_density_of_states_microvolt_per_K": {"300 K": [805, 606, 409, 217], "600 K": [860, 661, 463, 264], "900 K": [881, 682, 484, 284]}, "seebeck_coefficient_by_axis_microvolt_per_K": {"best conducting": {"300 K": [824, 626, 428, 229], "600 K": [862, 664, 465, 265], "900 K": [878, 679, 481, 281]}, "second": {"300 K": [807, 609, 411, 213], "600 K": [855, 657, 458, 259], "900 K": [879, 680, 482, 282]}, "third": {"300 K": [828, 630, 432, 235], "600 K": [882, 683, 485, 286], "900 K": [903, 704, 506, 307]}}, "conductivity_over_relaxation_time_1e18_per_ohm_m_s": {"300 K": [0.004, 0.04, 0.4, 3.9], "600 K": [0.0032, 0.031, 0.31, 3.1], "900 K": [0.0025, 0.025, 0.25, 2.5]}, "conductivity_over_relaxation_time_by_axis_1e18_per_ohm_m_s": {"best conducting": {"300 K": [0.0097, 0.097, 0.97, 9.5], "600 K": [0.0078, 0.078, 0.77, 7.5], "900 K": [0.0062, 0.062, 0.62, 6.0]}, "second": {"300 K": [0.0015, 0.015, 0.15, 1.4], "600 K": [0.0011, 0.011, 0.11, 1.1], "900 K": [0.00086, 0.0086, 0.086, 0.84]}, "third": {"300 K": [0.00068, 0.0068, 0.068, 0.67], "600 K": [0.0006, 0.006, 0.06, 0.59], "900 K": [0.00054, 0.0054, 0.054, 0.53]}}, "fermi_level_below_the_valence_band_top_eV": {"300 K": [-0.19, -0.13, -0.07, -0.01], "600 K": [-0.43, -0.31, -0.19, -0.07], "900 K": [-0.68, -0.5, -0.32, -0.14]}, "conductivity_mass_in_electron_masses": {"300 K": [7.1, 7.1, 7.1, 7.3], "600 K": [8.9, 8.9, 9.0, 9.2], "900 K": [11, 11, 11, 11]}, "seebeck_mass_in_electron_masses": {"300 K": [13, 13, 13, 12], "600 K": [8.7, 8.7, 8.7, 8.3], "900 K": [6.6, 6.6, 6.6, 6.4]}, "highest_power_factor_over_relaxation_time_1e10_W_per_m_K2_s": {"300 K": 20, "600 K": 22, "900 K": 20}, "doping_at_that_power_factor_per_cm3": {"300 K": 1e+21, "600 K": 1e+21, "900 K": 1e+21}, "seebeck_coefficient_at_that_power_factor_microvolt_per_K": {"300 K": 228, "600 K": 266, "900 K": 283}, "gap_of_these_bands_eV": 5.84}, "ground_state": {"method": "r²SCAN", "program": "dft", "energy_above_hull_meV_per_atom": 0, "magnetic_order": "none"}, "notes_on_the_results": {"notes": ["The holes are so heavy that they may hop rather than move in bands, which the calculation assumes.", "The bands have a gap of 5.84 eV, against a gap of 5.84 eV without spin–orbit coupling.", "Within 0.3 eV of their top, the valence bands have maxima at a point near k = (0.01, 0.68, −0.01) (2 valleys). Here k is in the reciprocal axes of the conventional cell. Valleys with a barrier of under 15 meV between them count as one.", "The highest power factor is sought among the dopings of 10¹⁷ to 10²¹ per cm³ that give the coefficient the carriers' own sign, and leave the Fermi level within 0.5 eV of the gap. At 300, 600 and 900 K it is still rising at one of those limits.", "The remaining notes are on the crystal's structure and ground state.", "Learned potentials relaxed some other structures of this formula and put them higher, and DFT didn't calculate them, so one may still be lower."]}, "run_times": {"this_property": ["r²SCAN+SOC single point with band energies, 2 runs (12 atoms, 72 k-points): 11 s (bands at 95 k-points) and 19 s (bands at 300 k-points) on 16 vCPUs (AMD EPYC).", "BoltzTraP2, band interpolation and Boltzmann transport (12 atoms, 7 bands, 355 irreducible k-points): 6 s on 4 vCPUs (Intel Xeon).", "BoltzTraP2, band interpolation and search for valleys (12 atoms, 7 bands, 355 irreducible k-points): 2 s on 4 vCPUs (Intel Xeon).", "Together these used 8.5 vCPU-minutes."]}}